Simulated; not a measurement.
{"formula": "TlAgHg2Cl6", "space_group": "C2/c", "property": "electric field gradients and quadrupole couplings", "method": {"name": "r²SCAN+rVV10", "program": "dft", "known_error": "These runs use's own PAW data, which differ from the ground state's."}, "notes": ["The gradients are for atoms at rest. Vzz is the tensor's principal value of largest size. A coupling is the size of eQVzz/h, for the isotope's tabulated quadrupole moment Q (Stone, IAEA, INDC(NDS)-0833, 2021). A site's number counts its element's sites in the structure's order.", "Spin–orbit coupling is left out, which can move the gradients at and beside Tl and Hg. In our tests it moved some heavy elements' by next to nothing, and Bi's in Bi₂Se₃ by over half.", "We haven't compared a gradient at Tl and Hg with measurement, so the known error doesn't cover it.", "The remaining notes are on the crystal's structure and ground state.", "r²SCAN+rVV10 puts Cu's and Ag's filled d levels too high, so such a compound's gap is typically 1 to 2 eV too narrow, and can close."], "caution": "Some of these results are doubtful; see the notes after them.", "values": {"sites": {"Tl": {"Vzz_1e21_V_per_m2": 3.48, "asymmetry": 0.4}, "Ag": {"Vzz_1e21_V_per_m2": 7.8, "asymmetry": 0.45}, "Hg": {"Vzz_1e21_V_per_m2": -44.9, "asymmetry": 0.15, "Vzz_axis": "towards a neighbouring Cl", "isotope": "201Hg", "quadrupole_coupling_size_MHz": 420, "highest_NQR_line_MHz": 211}, "Cl1": {"Vzz_1e21_V_per_m2": 20.2, "asymmetry": 0.06, "isotope": "35Cl", "quadrupole_coupling_size_MHz": 39.9, "highest_NQR_line_MHz": 19.9}, "Cl2": {"Vzz_1e21_V_per_m2": 17.7, "asymmetry": 0.21, "isotope": "35Cl", "quadrupole_coupling_size_MHz": 35.1, "highest_NQR_line_MHz": 17.7}, "Cl3": {"Vzz_1e21_V_per_m2": 2.32, "asymmetry": 0.89, "isotope": "35Cl", "quadrupole_coupling_size_MHz": 4.59, "highest_NQR_line_MHz": 2.58}}}, "structure": {"cell": {"a": 13.795, "b": 11.383, "c": 7.104, "beta": 103.81}, "sites": [["Tl", "4e", 0, 0.1842, 0.25], ["Ag", "4e", 0, 0.5384, 0.25], ["Hg", "8f", 0.2367, 0.4014, 0.1621], ["Cl", "8f", 0.1288, 0.0213, 0.6023], ["Cl", "8f", 0.1182, 0.2836, -0.0559], ["Cl", "8f", 0.1283, 0.4006, 0.477]], "relaxed_in": "r²SCAN+rVV10", "starting_structure": "a calculated one from the Alexandria database"}, "ground_state": {"method": "r²SCAN+rVV10", "program": "dft", "energy_above_hull_meV_per_atom": 29, "magnetic_order": "none"}, "notes_on_the_results": {"notes": ["Among the atoms of Hg, Vzz lies along 2 different directions.", "Where the asymmetry is near 1, Vzz's sign and axis say little.", "The remaining notes are on the crystal's structure and ground state.", "The crystal's relaxation moved far from the starting structure."]}, "run_times": {"this_property": ["r²SCAN+rVV10 single point with electric field gradients (20 atoms, 90 k-points): 37 s on 4 vCPUs (Intel Xeon)."]}}